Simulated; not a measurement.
{"formula": "ScCoPdZn", "space_group": "F-43m", "property": "altermagnetism and spin splitting", "method": {"name": "r²SCAN", "program": "dft", "known_error": "Its classing of a given order agreed with a second analysis for all 137 antiferromagnets in our tests, so it is as sure as the calculated order and structure."}, "notes": ["The remaining notes are on the crystal's structure and ground state.", "r²SCAN puts the magnetic metals Cr, Fe and Co too low in energy beside many of their compounds, so one that has been made can seem unstable, most of all where that element is among its competing phases.", "r²SCAN can give a metal moments that are too large, or that the real one lacks, and can choose the wrong order."], "caution": "The crystal's structure or ground state is in some doubt; see the notes after the results.", "values": {"is_altermagnet": false, "largest_spin_moment_within_a_sphere_μB": 1.44}, "structure": {"cell": {"a": 6.181}, "sites": [["Sc", "4a", 0, 0, 0], ["Co", "4c", 0.25, 0.25, 0.25], ["Pd", "4d", 0.75, 0.75, 0.75], ["Zn", "4b", 0.5, 0.5, 0.5]], "relaxed_in": "r²SCAN", "starting_structure": "a calculated one from the Open Quantum Materials Database"}, "ground_state": {"method": "r²SCAN", "program": "dft", "energy_above_hull_meV_per_atom": 99, "magnetic_order": "antiferromagnetic"}, "notes_on_the_results": {"notes": ["In the calculated order, spins are opposed in 2/3 of the Co–Co pairs at 4.37 Å and in 1/3 at 6.18 Å. The real crystal's pattern can be another.", "It isn't an altermagnet, since a translation takes one spin's atoms to the other's, which makes the two spins' bands the same at every k-point. None of the orders that were searched is one.", "The remaining notes are on the crystal's structure and ground state.", "In its magnetic order, a distortion strains the crystal by up to 1.9%, which is averaged out in the structure that is given."]}}